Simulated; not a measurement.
{"film": "amorphous Ta₃N₅", "guest": "Be", "method": "Plane-wave PAW DFT in our DFT code, at Γ, in fixed periodic cells with one added atom of the guest. Many starts were proposed by a learned potential, and r²SCAN found every structure here, with a cutoff of 330 eV, coarse grids and a held total spin. Energies are single points at those structures, with a free spin and the program's search for lower electronic states, in r²SCAN, r²SCAN+rVV10 and PBEsol at 570 eV, and in HSE06 and DD-PBE0 at 510 eV. (The cutoffs are smooth, and the program's warnings quote their upper ends, 10% higher.) Another method may prefer another site, spin or path than r²SCAN's. DD-PBE0 is PBE0 with 1/ε∞ of exact exchange, here 0.11. A full shell with a wide gap was tested for a magnetic state only in r²SCAN. There is no spin–orbit coupling, and no thermal or zero-point term. A cell's highest filled and lowest empty Kohn–Sham levels are given where they lie at the guest, shifted for its images, which can put them outside the gap.", "cells": "The film is modelled by 5 periodic cells, with no surface, which were chosen from 8 for a low energy and a wide gap. They were quenched from the melt, with springs to keep hot anions from pairing: 3 by the learned potential NEP89, under 1 GPa, at a median of about 40 K/ps and 2 by the learned potential PET-MAD-S 1.6 at a median of about 300 K/ps. The learned potential PET-MAD-S 1.6 then annealed each briefly and kept whichever of 230 or more local disturbances lowered it, and r²SCAN+rVV10 relaxed it to zero stress. This record uses 2 of them.", "check_against_measurements": "We found no measured energy of solution or charge level to check these against. Ten ions' bonds in silica, two silicate glasses and As₂Se₃ were a mean of 3.7% from those in X-ray absorption, and mostly too long, which missed our mark of 3%. The measured ions have compensating charges nearby, which these lack, and six are in a glass of another composition.", "known_errors": "Cells scatter by a median 0.14 eV, and in 10 trials another seed's first search moved the stablest energy by a mean of 0.15 eV (each about 6% of a typical one), and at worst by 0.65 eV. In cells four times as large, 9 energies at charge +1 moved by a mean of 0.02 eV (about 1%), 16 at +2 by 0.10 eV (2%), and 10 at higher charges by 0.25 eV (5%), and at worst by 0.53 eV. About a tenth of charged sites have a potential that is centred away from the guest, and can be further off. VASP's r²SCAN, at the same structures, differed from 21 energies of solution by a mean of 0.04 eV (1.5%). A search twice as hard found a site over 0.1 eV lower for 16 of 81 charges, and ended that much higher for 3. Real films have rarer and deeper sites, and other defects, than a few small cells do, and their density may differ.", "film_alone": {"atoms_in_a_cell": {"N": 70, "Ta": 42}, "density_g_per_cm3": 10.28, "r²SCAN_permittivity_at_Γ_as_a_median_of_three_cells": {"static": 42.15, "optical": 8.98}, "gap_at_Γ_eV": {"r²SCAN": 1.71, "r²SCAN+rVV10": 1.7, "PBEsol": 1.41, "HSE06": 2.33, "DD-PBE0": 2.14}}, "definitions": "An energy of solution is that of moving one atom from its own crystal (hcp Be, relaxed in each semilocal method on a dense mesh), or from the vacuum, to the lowest site found in a cell. Any electrons go to or from the middle of that method's gap. A real contact sets another Fermi level, and each eV higher adds the charge × 1 eV, so a negative energy needn't mean that the metal dissolves. A charge is the whole cell's, and needn't be the guest's oxidation state. Its images are corrected by Kumagai and Oba's scheme. Charges from 0 to +2 were tried. A learned potential relaxed over 100 starts in a cell, in its voids and its bonds, and at each charge r²SCAN relaxed the lowest few and some others. The guest replaces no atom, so a slow reaction with the film could end lower. A charge has values only if r²SCAN leaves no loose electron, hole or spin in the film in at least half of the cells, though the film's own bonds may take up or give a pair of electrons. A level under 0 or over the gap lies in a band. Two of the film's atoms count as bonded up to 0.33 Å over their covalent radii's sum, unless both are Si, Ge, B or P and they share two or more N, O or C neighbours. A bond is listed as broken or made only if their distance also changes by over 0.5 Å, and a metal's contacts with metals, Si or Ge aren't listed.", "stablest_charge_at_mid-gap": {"r²SCAN": "+2", "r²SCAN+rVV10": "+2", "PBEsol": "+2", "HSE06": "+2", "DD-PBE0": "+2"}, "its_mean_energy_of_solution_eV": {"from_its_crystal": {"r²SCAN": -3.16, "r²SCAN+rVV10": -3.24, "PBEsol": -3.16}, "from_the_free_atom": {"r²SCAN": -6.95, "r²SCAN+rVV10": -7.12, "PBEsol": -7.14, "HSE06": -7.2, "DD-PBE0": -6.89}}, "methods_agree_on": {"the_sign_from_its_crystal": true, "the_sign_from_the_free_atom": true}, "by_charge": {"+2": {"mean_from_its_crystal_eV": {"r²SCAN": -3.16, "r²SCAN+rVV10": -3.24, "PBEsol": -3.16}, "mean_from_the_free_atom_eV": {"r²SCAN": -6.95, "r²SCAN+rVV10": -7.12, "PBEsol": -7.14, "HSE06": -7.2, "DD-PBE0": -6.89}, "r²SCAN_lowest_sites": {"cell 1": {"from_its_crystal_eV": -2.94, "charge_correction_in_that_eV": 0.16, "film's_bonds_changed": "none", "neighbours_Å": "N 1.67, N 1.73, N 1.74, N 1.82", "guest's_Bader_charge_e": 1.72, "cell's_moment_μB": 0, "atoms_within_3.6_Å_of_the_guest_xyz": "N -1.38 -0.44 -0.82; N 1.00 -1.37 -0.32; N 1.11 1.32 0.23; N -0.60 -0.19 1.71; Ta 2.50 -0.23 0.13; Ta -2.53 0.30 0.61; Ta 0.54 -2.06 1.71; Ta 0.79 1.17 2.36; Ta -0.77 -2.16 -1.59; N 2.10 -0.44 2.11; N -2.20 2.05 1.62; N -1.00 -3.08 1.23; Ta 0.85 3.36 0.28"}, "cell 2": {"from_its_crystal_eV": -3.38, "charge_correction_in_that_eV": 0.18, "film's_bonds_changed": {"broken": {"Ta–N": 12}, "made": {"Ta–N": 13}}, "neighbours_Å": "N 1.73, N 1.76, N 1.77, N 1.80", "guest's_Bader_charge_e": 1.73, "cell's_moment_μB": 0, "atoms_within_3.6_Å_of_the_guest_xyz": "N 0.71 -0.92 -1.28; N -0.81 1.39 -0.71; N -0.22 -1.43 1.02; N 0.80 1.24 1.02; Ta 1.63 -2.09 0.27; Ta -0.09 0.88 2.76; Ta 1.06 2.66 -0.48; N 2.42 -0.82 1.46; Ta -2.59 1.48 0.01; N -2.02 1.17 1.98; Ta 1.44 0.12 -2.87; N 1.23 1.98 -2.31; Ta -0.10 -2.45 -2.31; Ta 2.77 1.11 1.66; N -3.45 -0.43 0.31; Ta -1.16 1.85 -2.73; Ta -0.60 -2.43 2.58"}}}}, "charges_with_no_value": {"0": "In r²SCAN an electron lies in the film, away from the guest, in most or all of the cells.", "+1": "In r²SCAN an electron lies in the film, away from the guest, in most or all of the cells."}, "doubts": ["Some of these results are doubtful; see the notes after them."], "notes_on_the_results": {"doubts": ["At charge +2 in cell 2, the film ends 0.48 eV lower in r²SCAN once the guest is taken out again, and that gain isn't counted."]}, "run_times": ["the guest's starting places, by geometry alone, 2 runs: 8 to 9 s each on 4 vCPUs (AMD EPYC 9755).", "relaxations with a learned potential, and not DFT, 12 runs (113 atoms): 4 to 15 s each on one shared H100.", "relaxations at each charge, in r²SCAN at the searches' cutoff, in our DFT code, 2 runs (113 atoms): 51 to 57 s each on one H100.", "single points in r²SCAN, then r²SCAN+rVV10, then PBEsol, with the search for lower states, in our DFT code, 4 runs (112 to 113 atoms): 168 to 578 s each on 8 vCPUs (AMD EPYC, AMD EPYC 9755).", "single points in HSE06, then DD-PBE0, with the search for lower states, in our DFT code, 2 runs (112 atoms): 21 to 22 s each on one H200.", "relaxations at each charge, in r²SCAN at the searches' cutoff, in our DFT code, 2 runs: 2 to 3 s each on 4 vCPUs (AMD EPYC 9755).", "single points in HSE06, then DD-PBE0, with the search for lower states, in our DFT code, 2 runs (113 atoms): 18 to 24 s each on one H100.", "relaxations of the film with the guest taken out, in r²SCAN at the searches' cutoff, in our DFT code, 2 runs (112 atoms): 84 to 95 s each on 4 vCPUs (AMD EPYC 9755).", "single points in r²SCAN, with the search for lower states, in our DFT code (112 atoms): 166 s on 8 vCPUs (AMD EPYC 9755).", "the free atom in r²SCAN, in our DFT code (1 atoms): 161 s on 8 vCPUs (AMD EPYC).", "the free atom in r²SCAN+rVV10, in our DFT code (1 atoms): 165 s on 8 vCPUs (AMD EPYC).", "the free atom in PBEsol, in our DFT code (1 atoms): 28 s on 8 vCPUs (AMD EPYC).", "the free atom in HSE06, in our DFT code (1 atoms): 61 s on 8 vCPUs (AMD EPYC).", "the free atom in DD-PBE0, in our DFT code (1 atoms): 48 s on 8 vCPUs (AMD EPYC 9755).", "the guest's own crystal, relaxed in r²SCAN, in our DFT code (2 atoms): 19 s on 8 vCPUs (AMD EPYC).", "the guest's own crystal, relaxed in r²SCAN+rVV10, in our DFT code (2 atoms): 23 s on 8 vCPUs (AMD EPYC).", "the guest's own crystal, relaxed in PBEsol, in our DFT code (2 atoms): 16 s on 8 vCPUs (AMD EPYC)."]}